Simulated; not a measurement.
{"formula": "RbCr3S5", "space_group": "C2/m", "property": "magnetic ground state among collinear orders", "method": {"name": "r²SCAN", "program": "dft", "known_error": "On insulators without a U in our tests, it told rightly whether a magnet has a net moment or is an antiferromagnet in 124 of 135, missed measured ordered moments by 0.4 μB on average, and gave an order to 9 of 22 that really have none. Its competing phases and elements may have used one too. Put on one zero, their energies agreed within 0.13 meV per atom in nine of ten, but about one magnetic run in fifty ended in another state."}, "notes": ["The moments are spins alone, and a site's is that within a sphere whose radius is about 0.4 of its atom's shortest bond.", "A label such as Cr1 counts that element's sites, in the structure's order."], "caution": "Some of these results are doubtful; see the notes after them.", "values": {"magnetic_order": "antiferromagnetic", "kind_of_order_is_decided_in_this_method": false, "net_moment_μB_per_formula_unit": 0.0, "site_moments_μB": {"Cr1": [2.77, -2.77], "Cr2": [2.71, -2.71], "Cr3": [2.7, -2.7], "Cr4": [2.73, -2.73, 2.68, -2.68], "S1": [0.04, -0.04], "S2": [0.1, -0.1, 0.04, -0.04], "S3": [0.09, -0.09], "S4": [0.05, -0.05], "S5": [0.03, -0.03]}, "list_of_orders": [{"order": "the ground state's order (spins opposed in all of the Cr3–Cr4 pairs at 3.01 Å, half of the Cr2–Cr4 pairs at 3.48 Å, none of the Cr1–Cr4 pairs at 3.60 Å, half of the Cr2–Cr3 pairs at 4.42 Å and all of the Cr3–Cr4 pairs at 4.64 Å)", "energy_meV_per_magnetic_atom": -8.3}, {"order": "spins opposed in all of the Cr3–Cr4 pairs at 3.01 Å, none of the Cr2–Cr4 pairs at 3.48 Å, none of the Cr1–Cr4 pairs at 3.60 Å, all of the Cr2–Cr3 pairs at 4.42 Å and all of the Cr3–Cr4 pairs at 4.64 Å", "energy_meV_per_magnetic_atom": -7.4}, {"order": "spins opposed in all of the Cr3–Cr4 pairs at 3.01 Å, all of the Cr2–Cr4 pairs at 3.48 Å, none of the Cr1–Cr4 pairs at 3.60 Å, none of the Cr2–Cr3 pairs at 4.42 Å and all of the Cr3–Cr4 pairs at 4.64 Å", "energy_meV_per_magnetic_atom": -5.8}, {"order": "parallel spins", "energy_meV_per_magnetic_atom": 0}]}, "structure": {"cell": {"a": 19.538, "b": 3.533, "c": 12.197, "beta": 123.03}, "sites": [["Rb", "4i", 0.246, 0, 0.3332], ["Cr", "2a", 0, 0, 0], ["Cr", "2c", 0, 0, 0.5], ["Cr", "4i", 0.3363, 0, 0.1112], ["Cr", "4i", 0.486, 0, 0.731], ["S", "4i", 0.0755, 0, 0.8936], ["S", "4i", 0.0912, 0, 0.4175], ["S", "4i", 0.2427, 0, 0.8836], ["S", "4i", 0.4207, 0, 0.8476], ["S", "4i", 0.425, 0, 0.3494]], "relaxed_in": "r²SCAN", "starting_structure": "a calculated one from the Materials Project"}, "ground_state": {"method": "r²SCAN", "program": "dft", "energy_above_hull_meV_per_atom": 0}, "notes_on_the_results": {"notes": ["By their coarse meshes of k-points, the list's energies can be several meV off.", "The magnetic order is undecided, since the lowest states are too close to rank with confidence. One of them has a net moment of 3.0 μB per formula unit, and the values are for another. Spins are opposed in all of the Cr3–Cr4 pairs at 2.91 Å and in none of the Cr3–Cr3 pairs at 3.45 Å.", "This is the lowest state found from 38 collinear starts. The list's distances and energies, per Cr, are from rougher runs with fewer k-points, on the structure relaxed from parallel spins. With the two compared states relaxed and with the full k-points, this state lies 16.2 meV per Cr below parallel spins. The list leaves out further states, from −1.2 up.", "In its magnetic order, a distortion shifts atoms by up to 0.03 Å, which is averaged out in the structure that is given.", "Without a U, the gap in r²SCAN of a compound with moments on an open d shell can be several times too narrow."]}}